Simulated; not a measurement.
{"formula": "YFe2Si2", "space_group": "I4/mmm", "property": "orbital make-up of the electronic states", "method": {"name": "r²SCAN, with Löwdin's projections of the states", "program": "our DFT code", "known_error": "In our tests on 61 crystals, our DFT code and VASP agreed within 0.05 eV on a centre and 1 point on a share nine times in ten, but another choice of orbitals often changes a share by 10 to 60% of itself, and typically moves a centre by 0.1 eV, or by 0.3 for an early metal's d and 0.7 for a metal's p."}, "notes": ["Our DFT code projects the states on free atoms' orbitals, made orthogonal by Löwdin's method, and our own script averages over energy, so counts and shares are approximate.", "A shell's centre is the mean energy of the middle 80% of its filled states, over all its element's atoms, and its marks are the means around their 10% and 90% points. Its count includes its share of the bonds, so a formally empty shell has one too.", "Energies are from the Fermi level, and states are counted down to −12 eV, or −17 for Y 4d and Si 3p. A shell may have gaps between its marks, so its centre is a mean and needn't be a level. Weight in a distant band can pull a mark far out, and the centre too.", "Densities of states are of both spins, and are converged to about 5%, except beside narrow peaks and in dips. Those at the Fermi level are averaged over about 0.1 eV, so beside a steep edge they take in its tail.", "The rest of the states lies in shells that aren't named, such as most elements' outer s, or in no orbital, as between the atoms. Most metals' empty p shells aren't projected on, so their neighbours' counts and shares take in part of that weight.", "The d shell of Y is wide enough to take in part of the neighbours' states, so its weight in the filled states and at the Fermi level can be too high.", "The remaining notes are on the crystal's structure and ground state.", "r²SCAN can give a metal moments that are too large, or that the real one lacks, and can choose the wrong order."], "caution": "The crystal's structure or ground state is in some doubt; see the notes after the results.", "values": {"filled_shells": {"Y 4d": {"electrons_per_atom": 2.3, "centre_eV": -2.84, "lower_mark_eV": -8.1, "upper_mark_eV": -0.5}, "Fe 3d": {"electrons_per_atom": 6.8, "centre_eV": -2.76, "lower_mark_eV": -4.5, "upper_mark_eV": -0.8}, "Si 3p": {"electrons_per_atom": 3.2, "centre_eV": -3.46, "lower_mark_eV": -6.3, "upper_mark_eV": -1.1}}, "states_at_the_fermi_level_per_eV_per_atom": 0.27, "mean_states_per_eV_per_atom_in_ranges_from_the_fermi_level": {"−1.5 to 0 eV": 0.67, "−0.3 to 0 eV": 0.33, "0 to 0.3 eV": 0.33, "0 to 1.5 eV": 0.65}, "shares_at_the_fermi_level_percent": {"Fe 3d": 46, "Y 4d": 24, "Si 3p": 21, "the rest": 9}, "states_at_the_fermi_level_per_eV_per_atom_of_its_element": {"Y 4d": 0.32, "Fe 3d": 0.31, "Si 3p": 0.14}}, "structure": {"cell": {"a": 3.863, "c": 10.456}, "sites": [["Y", "2a", 0, 0, 0], ["Fe", "4d", 0, 0.5, 0.25], ["Si", "4e", 0, 0, 0.3857]], "relaxed_in": "r²SCAN", "starting_structure": "a calculated one from the Materials Project"}, "ground_state": {"method": "r²SCAN", "program": "our DFT code", "energy_above_hull_meV_per_atom": 0, "magnetic_order": "ferromagnetic"}, "notes_on_the_results": {"notes": ["Within 1.5 eV of the Fermi level the density of states, per eV and atom and averaged over about 0.1 eV, is highest (1.31) at +0.95 eV. It stays above half of that from +0.73 to +1.23 eV. Within 1.5 eV of the Fermi level it is lowest (0.26) at +0.05 eV.", "The remaining notes are on the crystal's structure and ground state.", "Learned potentials relaxed some other structures of this formula and put them higher, and DFT didn't calculate them, so one may still be lower."]}, "run_times": {"this_property": ["Our DFT code, r²SCAN single point with density of states (5 atoms, 10×10×10 k-mesh, 18×18×18 k-mesh for the density of states, spin-polarised): 28 s on 16 vCPUs (AMD EPYC)."]}}